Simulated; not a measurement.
{"material": "P6₃/mmc Nb₄AlC₃(0001) on P4₂/mnm IrO₂(101)", "family": "joints between two conductors", "design": {"substrate": "IrO2", "film": "Nb4AlC3", "fit": 1}, "method": "One abrupt interface between two stoichiometric slabs in vacuum, at 0 K, with the film strained to the substrate. Indices are on the axes of each space group's standard setting. Each crystal was relaxed beforehand in r²SCAN+rVV10 in VASP. The learned potential PET-MAD ranked its faces and endings, and with D3 chose the arrangement, and but for magnetic metals and some other magnets set the film's thinning and inner displacements and each slab's far face, which DFT holds as they are. r²SCAN+rVV10 in our DFT code (PAW, 480 eV, dipole correction) relaxed up to 6 Å on each side of the interface, and the same atoms of each slab alone, for up to three pairs of endings. The values are those of the pair with the highest work of separation less the cost of its two cuts, which is the potential's less what the bare slabs gain in DFT.", "check_against_measurements": {"summary": "The works were compared with published values for 30 pairs. The 6 pairs of solid elements, whose values rest on estimated surface energies, were 0.27 J/m² off (root mean square), but the 24 of a metal on a carbide, nitride or boride, mostly measured as liquid drops and then raised by 28% (the median by which the solid metals' calculated surface energies exceed their liquids' measured surface tensions), were 1.3 J/m² too high on average, and their differences hardly beat predicting none (1.15 against 1.26 J/m²). The work functions of 41 faces, nearly all of elements, were 0.31 eV off, and 0.11 eV too low on average. Works between other compounds, and the distance, are unchecked. About a fifth of the library was added after this comparison: most of its magnets, ordered alloys and semimetals, every crystal of over 24 atoms, and those with Pr, Nd or a noble gas.", "properties": {"work of separation": {"bar": "missed, with an error in a change of 1.18 J/m², against a bar of 0.45 and 1.44 for predicting no change", "least_change_taken_as_resolved": "1.45 J/m²"}, "contact potential": {"bar": "missed, with an error in a change of 0.41 eV, against a bar of 0.30 and 0.82 for predicting no change", "least_change_taken_as_resolved": "0.45 eV"}}}, "warnings": ["Nothing tests how far the two crystals would react in time, or whether this interface could be grown. Other faces, endings or oxygen contents can give very different values."], "substrate": {"formula": "IrO2", "space_group": "P4_2/mnm", "lattice_lengths_A": [4.47, 4.47, 3.159], "face": "(101)", "cells_in_the_ending": 1, "outer_planes_before_relaxing": "O₂, Ir₂ at 0.8 Å, O₂ at 1.6 Å, O₂ at 2.6 Å", "on_the_relaxed_bare_face": "each element's outermost atom lies at a depth of 0.0 Å for O and 0.8 Å for Ir", "bare_work_function_eV": 5.38}, "film": {"formula": "Nb4AlC3", "space_group": "P6_3/mmc", "lattice_lengths_A": [3.135, 3.135, 24.262], "face": "(0001)", "cells_in_the_ending": 1, "outer_planes_before_relaxing": "Nb, C at 1.2 Å, Nb at 2.5 Å", "on_the_relaxed_bare_face": "each element's outermost atom lies at a depth of 0.0 Å for Nb, 1.1 Å for C and 10.0 Å for Al", "note": "The lattice lengths are the unstrained crystal's, and the bare levels the strained film's.", "bare_work_function_eV": 4.61}, "fit": "6 cells of Nb₄AlC₃(0001) on 2 of IrO₂(101), with [1-100] along [10-1], in 48.9 Å² and 108 atoms; the film is strained by +0.8% and −5.0% in the plane and +1.9% along its normal", "values": {"work_of_separation_J_per_m2": 5.29, "shortest_distance_across_A": 1.93, "contact_potential_eV": -0.77}, "standard_errors": {}, "definitions": {"work_of_separation_J_per_m2": "The energy to part the interface into two relaxed slabs, with the film still strained.", "shortest_distance_across_A": "The shortest distance between an atom of the substrate and one of the film.", "contact_potential_eV": "The film's work function less the substrate's, on the bare faces that join."}, "search": ["the learned potential PET-MAD, with D3's dispersion, relaxed 32 placings of 2 pairs of endings, and has a work of separation of 5.85 J/m² for this one", "IrO₂ ends, before relaxing and in one cell of its face, in O₂, Ir₂ at 0.8 Å, O₂ at 1.6 Å, O₂ at 2.6 Å", "Nb₄AlC₃ ends, before relaxing and in one cell of its face, in Nb, C at 1.2 Å, Nb at 2.5 Å"], "other_endings": ["in the same DFT with Nb₄AlC₃ ending in Al, Nb at 2.3 Å, which ranks 0.49 J/m² behind: contact potential −1.00 eV and work of separation 4.86 J/m², with a bare work function of 4.39 eV for Nb₄AlC₃ and Al–O nearest across (its joined cell's furthest atom, of Al, moved 0.74 Å)"], "bonding": "shortest distance across 1.93 Å (Nb–O, the film's atom first); contacts within 1.17 times their covalent radii and 0.7 Å of both atoms' shortest: Nb–O 12.3 per nm² at 1.93–2.26 Å, Nb–Ir 4.1 per nm² at 2.68 Å", "structure": {"cell_A": [[0.0, 5.474, 0.0], [-8.94, 0.0, 0.0], [0.0, 0.0, 38.4]], "symbols": "O O Ir Ir O O O O Ir Ir O O O O Ir Ir O O O O Ir Ir O O O O Ir Ir O O O O Ir Ir O O O O Ir Ir O O O O Ir Ir O O O O Ir Ir O O O O Ir Ir O O Al Nb C Nb C Nb C Nb Al Nb C Nb C Nb C Nb Al Nb C Nb C Nb C Nb Al Nb C Nb C Nb C Nb Al Nb C Nb C Nb C Nb Al Nb C Nb C Nb C Nb", "substrate_atoms": 60, "positions_from_the_learned_potential_A": [[-3.1, 0.69, 7.44], [-3.61, 3.43, 7.43], [-4.36, 1.89, 8.23], [-2.35, 4.62, 8.23], [-1.37, 2.98, 9.0], [-0.87, 0.24, 9.0], [-3.06, 4.37, 10.04], [-3.64, 1.63, 10.04], [-4.49, 0.0, 10.79], [-2.22, 2.74, 10.79], [-1.39, 1.12, 11.6], [-0.85, 3.85, 11.6], [-3.09, 2.52, 12.59], [-3.62, 5.26, 12.59], [-4.47, 3.65, 13.39], [-2.24, 0.91, 13.39], [-1.41, 4.75, 14.17], [-0.84, 2.02, 14.18], [-3.07, 0.72, 15.19], [-3.63, 3.45, 15.19], [-4.47, 1.83, 15.97], [-2.23, 4.57, 15.97], [-1.44, 2.91, 16.71], [-0.84, 0.2, 16.71], [-3.02, 4.45, 17.83], [-3.68, 1.71, 17.82], [-4.41, 0.1, 18.67], [-2.3, 2.83, 18.67], [-1.33, 1.15, 19.42], [-0.6, 3.65, 19.17], [-7.57, 0.69, 7.44], [-8.08, 3.43, 7.43], [-8.83, 1.89, 8.23], [-6.82, 4.62, 8.23], [-5.84, 2.98, 9.0], [-5.34, 0.24, 9.0], [-7.53, 4.37, 10.04], [-8.11, 1.63, 10.04], [-0.02, 0.0, 10.79], [-6.69, 2.74, 10.79], [-5.86, 1.12, 11.6], [-5.32, 3.85, 11.6], [-7.56, 2.52, 12.59], [-8.09, 5.26, 12.59], [0.0, 3.65, 13.39], [-6.71, 0.91, 13.39], [-5.86, 4.76, 14.18], [-5.3, 2.01, 14.17], [-7.54, 0.71, 15.19], [-8.1, 3.44, 15.19], [-0.02, 1.82, 15.97], [-6.68, 4.55, 15.97], [-5.86, 2.93, 16.71], [-5.26, 0.17, 16.71], [-7.5, 4.32, 17.78], [-8.14, 1.58, 17.78], [-8.84, 5.42, 18.63], [-6.81, 2.68, 18.63], [-6.11, 0.91, 19.17], [-5.38, 3.9, 19.42], [-5.59, 3.05, 30.97], [-4.1, 3.98, 28.72], [-4.1, 2.18, 27.51], [-5.59, 3.11, 26.2], [-4.12, 4.06, 24.85], [-4.1, 2.25, 23.55], [-5.57, 3.19, 22.16], [-4.03, 4.06, 20.92], [-8.57, 3.05, 30.97], [-7.08, 3.98, 28.72], [-7.08, 2.18, 27.51], [-8.57, 3.11, 26.2], [-7.09, 4.05, 24.85], [-7.08, 2.26, 23.48], [-8.54, 3.22, 22.1], [-7.04, 4.15, 20.84], [-7.08, 0.31, 30.97], [-5.59, 1.25, 28.72], [-5.59, 4.92, 27.51], [-7.08, 0.38, 26.2], [-5.6, 1.31, 24.85], [-5.62, 4.98, 23.47], [-7.12, 0.48, 22.1], [-5.58, 1.37, 20.97], [-2.61, 3.05, 30.97], [-1.12, 3.98, 28.72], [-1.12, 2.18, 27.51], [-2.61, 3.11, 26.2], [-1.11, 4.04, 24.85], [-1.09, 2.25, 23.47], [-2.61, 3.13, 22.21], [-1.13, 4.1, 20.97], [-1.12, 0.31, 30.97], [-8.57, 1.25, 28.72], [-8.57, 4.92, 27.51], [-1.12, 0.38, 26.2], [-8.56, 1.31, 24.85], [-8.57, 5.0, 23.48], [-1.14, 0.44, 22.16], [-8.61, 1.42, 20.84], [-4.1, 0.31, 30.97], [-2.61, 1.25, 28.72], [-2.61, 4.92, 27.51], [-4.1, 0.38, 26.2], [-2.59, 1.32, 24.85], [-2.61, 4.98, 23.56], [-4.1, 0.4, 22.22], [-2.68, 1.32, 20.92]], "relaxed_positions_A": [[-3.1, 0.69, 7.44], [-3.61, 3.43, 7.43], [-4.36, 1.89, 8.23], [-2.35, 4.62, 8.23], [-1.37, 2.98, 9.0], [-0.87, 0.24, 9.0], [-3.06, 4.37, 10.04], [-3.64, 1.63, 10.04], [-4.49, 0.0, 10.79], [-2.22, 2.74, 10.79], [-1.39, 1.12, 11.6], [-0.85, 3.85, 11.6], [-3.09, 2.52, 12.59], [-3.62, 5.26, 12.59], [-4.47, 3.65, 13.39], [-2.24, 0.91, 13.39], [-1.4, 4.75, 14.18], [-0.84, 2.02, 14.17], [-3.07, 0.71, 15.18], [-3.63, 3.45, 15.18], [-4.47, 1.83, 15.97], [-2.23, 4.56, 15.97], [-1.43, 2.91, 16.7], [-0.83, 0.19, 16.7], [-3.02, 4.43, 17.82], [-3.68, 1.69, 17.81], [-4.42, 0.07, 18.66], [-2.29, 2.8, 18.66], [-1.33, 1.16, 19.43], [-0.62, 3.68, 19.18], [-7.57, 0.69, 7.44], [-8.08, 3.43, 7.43], [-8.83, 1.89, 8.23], [-6.82, 4.62, 8.23], [-5.84, 2.98, 9.0], [-5.34, 0.24, 9.0], [-7.53, 4.37, 10.04], [-8.11, 1.63, 10.04], [-0.02, 0.0, 10.79], [-6.69, 2.74, 10.79], [-5.86, 1.12, 11.6], [-5.32, 3.85, 11.6], [-7.56, 2.52, 12.59], [-8.09, 5.26, 12.59], [0.0, 3.65, 13.39], [-6.71, 0.91, 13.39], [-5.87, 4.76, 14.17], [-5.3, 2.02, 14.18], [-7.54, 0.71, 15.18], [-8.1, 3.44, 15.18], [-0.02, 1.82, 15.96], [-6.69, 4.56, 15.96], [-5.88, 2.93, 16.7], [-5.27, 0.18, 16.7], [-7.51, 4.35, 17.76], [-8.14, 1.61, 17.76], [-8.85, 5.45, 18.61], [-6.8, 2.71, 18.61], [-6.08, 0.95, 19.18], [-5.38, 3.9, 19.42], [-5.58, 2.99, 30.97], [-4.1, 3.92, 28.72], [-4.1, 2.12, 27.51], [-5.59, 3.05, 26.2], [-4.1, 3.99, 24.86], [-4.1, 2.2, 23.55], [-5.57, 3.12, 22.16], [-4.04, 4.02, 20.93], [-8.56, 2.99, 30.97], [-7.08, 3.92, 28.72], [-7.08, 2.12, 27.51], [-8.57, 3.05, 26.2], [-7.08, 3.99, 24.86], [-7.1, 2.2, 23.48], [-8.57, 3.12, 22.14], [-7.06, 4.01, 20.93], [-7.07, 0.25, 30.97], [-5.59, 1.18, 28.72], [-5.59, 4.85, 27.51], [-7.08, 0.31, 26.2], [-5.59, 1.25, 24.86], [-5.6, 4.92, 23.47], [-7.07, 0.39, 22.14], [-5.58, 1.29, 21.01], [-2.6, 2.99, 30.97], [-1.12, 3.92, 28.72], [-1.12, 2.12, 27.51], [-2.61, 3.05, 26.2], [-1.11, 3.99, 24.86], [-1.1, 2.18, 23.47], [-2.61, 3.09, 22.23], [-1.13, 4.03, 21.01], [-1.11, 0.25, 30.97], [-8.57, 1.18, 28.72], [-8.57, 4.85, 27.51], [-1.12, 0.31, 26.2], [-8.57, 1.25, 24.86], [-8.54, 4.94, 23.48], [-1.13, 0.38, 22.16], [-8.59, 1.27, 20.93], [-4.09, 0.25, 30.97], [-2.61, 1.18, 28.72], [-2.61, 4.85, 27.51], [-4.1, 0.31, 26.2], [-2.6, 1.26, 24.86], [-2.6, 4.94, 23.55], [-4.1, 0.35, 22.23], [-2.67, 1.29, 20.93]], "largest_force_eV_per_A": 0.028}, "run_times": ["structure search with the learned potential PET-MAD and D3 (108 atoms): 298 s on 16 vCPUs (AMD EPYC).", "r²SCAN+rVV10 relaxation of a slab in our DFT code, 5 runs (48 to 108 atoms): 59 to 706 s each on 16 vCPUs (AMD EPYC, Intel Xeon).", "r²SCAN+rVV10 single point of a slab in our DFT code, 5 runs (48 to 108 atoms): 28 to 372 s each on 16 vCPUs (AMD EPYC, Intel Xeon)."]}